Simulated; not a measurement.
{"formula": "Ba4NiRe2O12", "space_group": "R-3m", "property": "Bader charges", "method": {"name": "r²SCAN+U (U = 2.4 eV on Ni), with Bader's analysis of the density", "program": "our DFT code", "known_error": "In our tests on over 100 crystals, our DFT code's and VASP's mean charges of an element differed by 0.01 e in the median, and by about 0.3 e at most, in perchlorates, where our DFT code's match a calculation with all the electrons."}, "notes": ["Sites are numbered by element in the order of the structure's list, and are given only where an element's atoms differ by 0.05 e or more.", "A Bader charge is not an oxidation state: in a salt it's usually smaller, and in an alloy it also counts how the atoms share the space.", "Our own script averages the atoms' charges, and gives any maximum of the density on a bond between two like atoms of a non-metal or metalloid to those atoms.", "The values leave out spin–orbit coupling.", "The remaining notes are on the crystal's structure and ground state.", "In our tests on oxides of divalent Mn or Ni, the gap in r²SCAN with a U was mostly too narrow, by up to 1.8 eV.", "r²SCAN+U can choose the wrong magnetic order, or give one to a crystal that really has none."], "caution": "The crystal's structure or ground state is in some doubt; see the notes after the results.", "structure": {"cell": {"a": 5.701, "c": 27.75}, "sites": [["Ba", "6c", 0, 0, 0.1305], ["Ba", "6c", 0, 0, 0.292], ["Ni", "3a", 0, 0, 0], ["Re", "6c", 0, 0, 0.4189], ["O", "18h", 0.1562, 0.8438, 0.454], ["O", "18h", 0.1577, 0.8423, 0.6231]], "relaxed_in": "r²SCAN+U (U = 2.4 eV on Ni)", "starting_structure": "a calculated one from the Open Quantum Materials Database"}, "values": {"mean_charges_e": {"Ba": 1.63, "Ni": 1.39, "Re": 3.06, "O": -1.17}, "charges_of_unlike_sites_e": {"O1": -1.1, "O2": -1.24}, "mean_basin_volumes_Å3": {"Ba": 21.3, "Ni": 8.9, "Re": 8.5, "O": 12.4}}, "ground_state": {"method": "r²SCAN+U", "program": "our DFT code", "energy_above_hull_meV_per_atom": 0, "magnetic_order": "ferromagnetic", "kind_of_order_is_decided_in_this_method": false}, "notes_on_the_results": {"notes": ["The remaining notes are on the crystal's structure and ground state.", "The magnetic order is undecided, since the lowest states are too close to rank with confidence."]}, "run_times": {"this_property": ["Our DFT code, r²SCAN+U single point with Bader charges (19 atoms, 196 k-points, spin-polarised): 40 s on 16 vCPUs (Intel Xeon)."]}}